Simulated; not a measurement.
{"material": "monolayer MoTe₂ on CuZn(110)", "family": "contacts to monolayer semiconductors", "design": {"channel": "MoTe2", "contact": "CuZn", "face": null}, "system": "monolayer MoTe₂ on CuZn(110)", "channel": "MoTe₂", "contact": "CuZn", "contact_structure": "B2", "contact_face": "(110)", "method": "One unstrained sheet on a slab of the contact, relaxed in r²SCAN+rVV10 by our DFT code, with 0.1 eV of Gaussian smearing, from a structure that the learned potential PET-MAD had chosen and relaxed. The free sheet's HSE06 band edges, with spin–orbit shifts from r²SCAN in VASP, are placed by the electrostatic potential at the sheet's innermost atoms. The values are the cells' weighted mean.", "check_against_measurements": {"summary": "Against published spectra of 18 monolayers on clean conductors (such as those of Bruix et al.), hole barriers were 0.20 eV off (root mean square, and 0.64 at worst), and the change from one channel to another 0.13 eV off, while three monolayer transistors' electron barriers (Xing et al. and Liu et al.) were 0.16 to 0.63 eV under the calculated ones. The change from one contact to another is much less sure: in those spectra it was 0.23 eV off, no better than predicting no change (0.20), and in devices, mostly of thicker flakes that were calculated as one sheet, it was 0.34 eV off against 0.42, a gain that rests on one laboratory's series, with only 5 of 14 large calculated changes measured at half their size or more. One more measured contact gave no result, as its relaxation didn't settle. A later comparison, with one spectrum each of MoSSe, WSSe, PtTe₂, phosphorene, arsenene and PbI₂ (such as that of Sakano et al.), was worse: their hole barriers were 0.38 eV off (0.73 for phosphorene), and a change of channel 0.41 eV, against 0.73 for predicting none. Beyond those, only the dichalcogenides of Mo and W, PtSe₂, InSe and GaSe were compared. The other properties, the metallic compounds and most of the other contacts weren't.", "properties": {"electron barrier": {"bar": "missed, with an error of 0.23 eV in a change of contact in spectra, against 0.20 for predicting no change, though it met the bar in devices and, over all the spectra, for a change of channel", "least_change_taken_as_resolved": "0.45 eV"}, "hole barrier": {"bar": "missed, with an error of 0.23 eV in a change of contact in spectra, against 0.20 for predicting no change, though it met the bar in devices and, over all the spectra, for a change of channel", "least_change_taken_as_resolved": "0.45 eV"}}, "failed": {"a barrier's change between two contacts, against spectra": "an error in a change of 0.23 eV, against a bar of 0.40 and 0.20 for predicting no change, though it beat that against devices"}}, "limits": "This is an ideal, clean and static contact to an undoped sheet, unlike a metal that is evaporated straight onto one. The free sheet's edges are moved rigidly, which leaves out the contact's screening of the gap and the mixing of their states. Barriers read from transistors can be far lower. Only pure Fe, Co and Ni have spin, and no charge density wave is looked for, though a contact's free top layer can relax into one. The sheet can shift one thin slab's work function by up to about 0.3 eV.", "caution": "Some of these results are doubtful; see the notes after them.", "definitions": "The electron barrier is the sheet's conduction edge less the Fermi level, and the hole barrier the Fermi level less its valence edge. The spacing is between the two facing planes of atoms. The work of separation parts the two without letting either relax.", "free_sheet": {"structure": "2H", "lattice_A": [3.539, 3.539], "ionisation_energy_eV": 5.079, "electron_affinity_eV": 3.703}, "values": {"electron_barrier_eV": 0.512, "hole_barrier_eV": 0.864, "work_function_of_slab_underside_eV": 4.823, "vacuum_level_change_on_adding_sheet_eV": -0.633, "rigid_work_of_separation_J_per_m2": 0.68, "spacing_between_outer_planes_A": 2.723}, "cells": [{"contact_thickness": "5 planes", "contact_strains": [0.0406, -0.0301], "area_A2": 108.45, "weight": 0.5, "values": {"electron_barrier_eV": 0.512, "hole_barrier_eV": 0.864, "work_function_of_slab_underside_eV": 4.763, "vacuum_level_change_on_adding_sheet_eV": -0.572, "rigid_work_of_separation_J_per_m2": 0.702, "spacing_between_outer_planes_A": 2.731}, "largest_force_eV_per_A": 0.005, "structure_from_learned_potential": {"cell_A": [[-1.769, 9.194, 0.0], [-10.616, -6.129, 0.0], [0.0, 0.0, 29.02]], "symbols": ["Mo", "Te", "Te", "Mo", "Te", "Te", "Mo", "Te", "Te", "Mo", "Te", "Te", "Mo", "Te", "Te", "Mo", "Te", "Te", "Mo", "Te", "Te", "Mo", "Te", "Te", "Mo", "Te", "Te", "Mo", "Te", "Te", "Zn", "Zn", "Zn", "Zn", "Zn", "Zn", "Zn", "Zn", "Zn", "Cu", "Cu", "Cu", "Cu", "Cu", "Cu", "Cu", "Cu", "Cu", "Zn", "Zn", "Zn", "Zn", "Zn", "Zn", "Zn", "Zn", "Zn", "Cu", "Cu", "Cu", "Cu", "Cu", "Cu", "Cu", "Cu", "Cu", "Zn", "Zn", "Zn", "Zn", "Zn", "Zn", "Zn", "Zn", "Zn", "Cu", "Cu", "Cu", "Cu", "Cu", "Cu", "Cu", "Cu", "Cu", "Zn", "Zn", "Zn", "Zn", "Zn", "Zn", "Zn", "Zn", "Zn", "Cu", "Cu", "Cu", "Cu", "Cu", "Cu", "Cu", "Cu", "Cu", "Zn", "Zn", "Zn", "Zn", "Zn", "Zn", "Zn", "Zn", "Zn", "Cu", "Cu", "Cu", "Cu", "Cu", "Cu", "Cu", "Cu", "Cu"], "positions_A": [[-14.294, 1.012, 20.218], [-14.29, 3.06, 21.995], [-14.314, 3.044, 18.394], [-16.071, 4.077, 20.205], [-16.055, 6.114, 22.019], [-16.058, 6.13, 18.439], [-10.753, 1.034, 20.214], [-10.752, 3.075, 21.996], [-10.739, 3.074, 18.39], [-12.526, 4.075, 20.188], [-12.52, 6.108, 22.004], [-12.528, 6.137, 18.415], [-14.29, 7.152, 20.228], [-14.286, 9.196, 22.017], [-14.284, 9.188, 18.433], [-8.975, 4.092, 20.204], [-8.977, 6.13, 22.004], [-8.985, 6.142, 18.419], [-10.757, 7.153, 20.22], [-10.76, 9.194, 22.017], [-10.754, 9.197, 18.437], [-5.442, 4.082, 20.236], [-5.443, 6.128, 22.02], [-5.432, 6.105, 18.424], [-7.206, 7.151, 20.207], [-7.212, 9.187, 22.012], [-7.237, 9.19, 18.411], [-8.986, 10.217, 20.226], [-8.99, 12.258, 22.02], [-8.958, 12.253, 18.42], [-2.588, 6.473, 15.472], [-7.48, 4.764, 15.434], [-3.353, 3.769, 15.477], [-8.263, 2.021, 15.441], [-4.122, 1.055, 15.433], [-0.016, -0.008, 15.423], [-9.017, -0.693, 15.478], [-4.91, -1.702, 15.432], [-9.801, -3.408, 15.461], [-0.87, 4.605, 15.681], [-5.839, 2.893, 15.703], [-1.665, 1.891, 15.662], [-6.536, 0.173, 15.704], [-2.463, -0.823, 15.717], [-10.718, 1.178, 15.653], [-7.35, -2.569, 15.731], [-5.045, 5.628, 15.737], [-9.954, 3.882, 15.703], [-4.62, 6.981, 13.644], [-7.766, -3.916, 13.644], [-5.406, 4.256, 13.644], [-10.322, 2.554, 13.644], [-6.193, 1.532, 13.644], [-2.064, 0.511, 13.644], [-11.108, -0.17, 13.644], [-6.979, -1.192, 13.644], [-1.278, 3.235, 13.644], [-2.949, 5.108, 13.288], [-7.864, 3.405, 13.288], [-3.735, 2.384, 13.288], [-8.65, 0.681, 13.288], [-4.522, -0.34, 13.288], [-2.163, 7.832, 13.288], [-9.437, -2.043, 13.288], [-7.078, 6.129, 13.288], [-10.223, -4.767, 13.288], [-4.915, -1.703, 11.209], [-9.83, -3.405, 11.209], [-7.471, 4.767, 11.209], [0.0, 0.0, 11.209], [-8.257, 2.043, 11.209], [-4.129, 1.022, 11.209], [-2.556, 6.47, 11.209], [-9.044, -0.681, 11.209], [-3.342, 3.746, 11.209], [-5.013, 5.619, 11.576], [-9.928, 3.916, 11.576], [-5.8, 2.894, 11.576], [-10.715, 1.192, 11.576], [-6.586, 0.17, 11.576], [-2.458, -0.851, 11.576], [-0.885, 4.597, 11.576], [-7.372, -2.554, 11.576], [-1.671, 1.873, 11.576], [-6.979, -1.192, 9.446], [-1.278, 3.235, 9.446], [-7.766, -3.916, 9.446], [-2.064, 0.511, 9.446], [-10.322, 2.554, 9.446], [-6.193, 1.532, 9.446], [-4.62, 6.981, 9.446], [-11.108, -0.17, 9.446], [-5.406, 4.256, 9.446], [-7.078, 6.129, 9.104], [-10.223, -4.767, 9.104], [-7.864, 3.405, 9.104], [-2.163, 7.832, 9.104], [-8.65, 0.681, 9.104], [-4.522, -0.34, 9.104], [-2.949, 5.108, 9.104], [-9.437, -2.043, 9.104], [-3.735, 2.384, 9.104], [-9.044, -0.681, 7.0], [-3.342, 3.746, 7.0], [-9.83, -3.405, 7.0], [-4.129, 1.022, 7.0], [0.0, 0.0, 7.0], [-8.257, 2.043, 7.0], [-4.915, -1.703, 7.0], [-2.556, 6.47, 7.0], [-7.471, 4.767, 7.0], [-7.372, -2.554, 7.352], [-1.671, 1.873, 7.352], [-9.928, 3.916, 7.352], [-2.458, -0.851, 7.352], [-10.715, 1.192, 7.352], [-6.586, 0.17, 7.352], [-5.013, 5.619, 7.352], [-0.885, 4.597, 7.352], [-5.8, 2.894, 7.352]]}, "structure_after_dft": {"cell_A": [[-1.769, 9.194, 0.0], [-10.616, -6.129, 0.0], [0.0, 0.0, 29.02]], "symbols": ["Mo", "Te", "Te", "Mo", "Te", "Te", "Mo", "Te", "Te", "Mo", "Te", "Te", "Mo", "Te", "Te", "Mo", "Te", "Te", "Mo", "Te", "Te", "Mo", "Te", "Te", "Mo", "Te", "Te", "Mo", "Te", "Te", "Zn", "Zn", "Zn", "Zn", "Zn", "Zn", "Zn", "Zn", "Zn", "Cu", "Cu", "Cu", "Cu", "Cu", "Cu", "Cu", "Cu", "Cu", "Zn", "Zn", "Zn", "Zn", "Zn", "Zn", "Zn", "Zn", "Zn", "Cu", "Cu", "Cu", "Cu", "Cu", "Cu", "Cu", "Cu", "Cu", "Zn", "Zn", "Zn", "Zn", "Zn", "Zn", "Zn", "Zn", "Zn", "Cu", "Cu", "Cu", "Cu", "Cu", "Cu", "Cu", "Cu", "Cu", "Zn", "Zn", "Zn", "Zn", "Zn", "Zn", "Zn", "Zn", "Zn", "Cu", "Cu", "Cu", "Cu", "Cu", "Cu", "Cu", "Cu", "Cu", "Zn", "Zn", "Zn", "Zn", "Zn", "Zn", "Zn", "Zn", "Zn", "Cu", "Cu", "Cu", "Cu", "Cu", "Cu", "Cu", "Cu", "Cu"], "positions_A": [[-14.289, 1.008, 20.115], [-14.289, 3.068, 21.881], [-14.316, 3.031, 18.279], [-16.068, 4.081, 20.088], [-16.043, 6.118, 21.9], [-16.049, 6.144, 18.325], [-10.754, 1.038, 20.088], [-10.747, 3.085, 21.87], [-10.727, 3.1, 18.272], [-12.526, 4.089, 20.076], [-12.518, 6.11, 21.899], [-12.521, 6.137, 18.282], [-14.272, 7.153, 20.111], [-14.276, 9.201, 21.903], [-14.295, 9.194, 18.314], [-8.956, 4.101, 20.09], [-8.972, 6.137, 21.892], [-8.974, 6.164, 18.316], [-10.76, 7.148, 20.111], [-10.761, 9.203, 21.893], [-10.756, 9.188, 18.325], [-5.44, 4.077, 20.129], [-5.443, 6.13, 21.912], [-5.423, 6.098, 18.325], [-7.202, 7.164, 20.099], [-7.212, 9.203, 21.895], [-7.244, 9.2, 18.285], [-8.981, 10.226, 20.105], [-8.988, 12.259, 21.911], [-8.943, 12.263, 18.289], [-2.581, 6.473, 15.496], [-7.489, 4.757, 15.434], [-3.372, 3.767, 15.502], [-8.267, 2.017, 15.439], [-4.123, 1.055, 15.416], [-0.02, -0.006, 15.428], [-9.009, -0.687, 15.505], [-4.894, -1.698, 15.42], [-9.806, -3.412, 15.482], [-0.862, 4.601, 15.645], [-5.859, 2.88, 15.684], [-1.676, 1.898, 15.637], [-6.52, 0.162, 15.695], [-2.445, -0.796, 15.714], [-10.715, 1.182, 15.61], [-7.349, -2.577, 15.729], [-5.045, 5.644, 15.733], [-9.983, 3.864, 15.696], [-4.62, 6.981, 13.635], [-7.766, -3.916, 13.635], [-5.406, 4.256, 13.635], [-10.322, 2.554, 13.635], [-6.193, 1.532, 13.635], [-2.064, 0.511, 13.635], [-11.108, -0.17, 13.635], [-6.979, -1.192, 13.635], [-1.278, 3.235, 13.635], [-2.949, 5.108, 13.343], [-7.864, 3.405, 13.343], [-3.735, 2.384, 13.343], [-8.65, 0.681, 13.343], [-4.522, -0.34, 13.343], [-2.163, 7.832, 13.343], [-9.437, -2.043, 13.343], [-7.078, 6.129, 13.343], [-10.223, -4.767, 13.343], [-4.915, -1.703, 11.276], [-9.83, -3.405, 11.276], [-7.471, 4.767, 11.276], [0.0, 0.0, 11.276], [-8.257, 2.043, 11.276], [-4.129, 1.022, 11.276], [-2.556, 6.47, 11.276], [-9.044, -0.681, 11.276], [-3.342, 3.746, 11.276], [-5.013, 5.619, 11.582], [-9.928, 3.916, 11.582], [-5.8, 2.894, 11.582], [-10.715, 1.192, 11.582], [-6.586, 0.17, 11.582], [-2.458, -0.851, 11.582], [-0.885, 4.597, 11.582], [-7.372, -2.554, 11.582], [-1.671, 1.873, 11.582], [-6.979, -1.192, 9.472], [-1.278, 3.235, 9.472], [-7.766, -3.916, 9.472], [-2.064, 0.511, 9.472], [-10.322, 2.554, 9.472], [-6.193, 1.532, 9.472], [-4.62, 6.981, 9.472], [-11.108, -0.17, 9.472], [-5.406, 4.256, 9.472], [-7.078, 6.129, 9.193], [-10.223, -4.767, 9.193], [-7.864, 3.405, 9.193], [-2.163, 7.832, 9.193], [-8.65, 0.681, 9.193], [-4.522, -0.34, 9.193], [-2.949, 5.108, 9.193], [-9.437, -2.043, 9.193], [-3.735, 2.384, 9.193], [-9.044, -0.681, 7.102], [-3.342, 3.746, 7.102], [-9.83, -3.405, 7.102], [-4.129, 1.022, 7.102], [0.0, 0.0, 7.102], [-8.257, 2.043, 7.102], [-4.915, -1.703, 7.102], [-2.556, 6.47, 7.102], [-7.471, 4.767, 7.102], [-7.372, -2.554, 7.413], [-1.671, 1.873, 7.413], [-9.928, 3.916, 7.413], [-2.458, -0.851, 7.413], [-10.715, 1.192, 7.413], [-6.586, 0.17, 7.413], [-5.013, 5.619, 7.413], [-0.885, 4.597, 7.413], [-5.8, 2.894, 7.413]]}}, {"contact_thickness": "6 planes", "contact_strains": [0.0406, -0.0301], "area_A2": 108.45, "weight": 0.5, "values": {"electron_barrier_eV": 0.511, "hole_barrier_eV": 0.865, "work_function_of_slab_underside_eV": 4.883, "vacuum_level_change_on_adding_sheet_eV": -0.694, "rigid_work_of_separation_J_per_m2": 0.658, "spacing_between_outer_planes_A": 2.715}, "largest_force_eV_per_A": 0.012, "structure_from_learned_potential": {"cell_A": [[-1.769, 9.194, 0.0], [-10.616, -6.129, 0.0], [0.0, 0.0, 30.924]], "symbols": ["Mo", "Te", "Te", "Mo", "Te", "Te", "Mo", "Te", "Te", "Mo", "Te", "Te", "Mo", "Te", "Te", "Mo", "Te", "Te", "Mo", "Te", "Te", "Mo", "Te", "Te", "Mo", "Te", "Te", "Mo", "Te", "Te", "Zn", "Zn", "Zn", "Zn", "Zn", "Zn", "Zn", "Zn", "Zn", "Cu", "Cu", "Cu", "Cu", "Cu", "Cu", "Cu", "Cu", "Cu", "Zn", "Zn", "Zn", "Zn", "Zn", "Zn", "Zn", "Zn", "Zn", "Cu", "Cu", "Cu", "Cu", "Cu", "Cu", "Cu", "Cu", "Cu", "Zn", "Zn", "Zn", "Zn", "Zn", "Zn", "Zn", "Zn", "Zn", "Cu", "Cu", "Cu", "Cu", "Cu", "Cu", "Cu", "Cu", "Cu", "Zn", "Zn", "Zn", "Zn", "Zn", "Zn", "Zn", "Zn", "Zn", "Cu", "Cu", "Cu", "Cu", "Cu", "Cu", "Cu", "Cu", "Cu", "Zn", "Zn", "Zn", "Zn", "Zn", "Zn", "Zn", "Zn", "Zn", "Cu", "Cu", "Cu", "Cu", "Cu", "Cu", "Cu", "Cu", "Cu", "Zn", "Zn", "Zn", "Zn", "Zn", "Zn", "Zn", "Zn", "Zn", "Cu", "Cu", "Cu", "Cu", "Cu", "Cu", "Cu", "Cu", "Cu"], "positions_A": [[-10.723, 4.627, 22.127], [-10.731, 6.673, 23.916], [-10.715, 6.669, 20.333], [-12.494, 7.705, 22.107], [-12.483, 9.74, 23.905], [-12.488, 9.75, 20.307], [-7.188, 4.619, 22.106], [-7.181, 6.66, 23.915], [-7.183, 6.678, 20.341], [-8.954, 7.696, 22.13], [-8.957, 9.736, 23.921], [-8.934, 9.722, 20.317], [-10.714, 10.76, 22.105], [-10.718, 12.795, 23.912], [-10.74, 12.803, 20.311], [-5.41, 7.693, 22.128], [-5.412, 9.737, 23.924], [-5.409, 9.737, 20.351], [-7.189, 10.755, 22.127], [-7.185, 12.8, 23.907], [-7.196, 12.78, 20.302], [-1.876, 7.687, 22.119], [-1.878, 9.73, 23.92], [-1.88, 9.736, 20.351], [-3.646, 10.77, 22.126], [-3.645, 12.812, 23.908], [-3.638, 12.801, 20.303], [-5.419, 13.81, 22.099], [-5.41, 15.847, 23.908], [-5.418, 15.864, 20.315], [-2.477, 6.447, 17.485], [-7.396, 4.767, 17.452], [-3.288, 3.724, 17.468], [-8.181, 2.022, 17.465], [-4.08, 1.008, 17.501], [0.09, -0.033, 17.505], [-8.98, -0.714, 17.459], [-4.851, -1.706, 17.497], [-9.764, -3.445, 17.485], [-0.83, 4.558, 17.473], [-5.728, 2.904, 17.538], [-1.594, 1.843, 17.446], [-6.541, 0.149, 17.539], [-2.38, -0.861, 17.461], [-10.634, 1.149, 17.546], [-7.316, -2.582, 17.468], [-4.941, 5.615, 17.464], [-9.818, 3.899, 17.517], [-4.62, 6.981, 15.429], [-7.766, -3.916, 15.429], [-5.406, 4.256, 15.429], [-10.322, 2.554, 15.429], [-6.193, 1.532, 15.429], [-2.064, 0.511, 15.429], [-11.108, -0.17, 15.429], [-6.979, -1.192, 15.429], [-1.278, 3.235, 15.429], [-2.949, 5.108, 15.387], [-7.864, 3.405, 15.387], [-3.735, 2.384, 15.387], [-8.65, 0.681, 15.387], [-4.522, -0.34, 15.387], [-2.163, 7.832, 15.387], [-9.437, -2.043, 15.387], [-7.078, 6.129, 15.387], [-10.223, -4.767, 15.387], [-4.915, -1.703, 13.322], [-9.83, -3.405, 13.322], [-7.471, 4.767, 13.322], [0.0, 0.0, 13.322], [-8.257, 2.043, 13.322], [-4.129, 1.022, 13.322], [-2.556, 6.47, 13.322], [-9.044, -0.681, 13.322], [-3.342, 3.746, 13.322], [-5.013, 5.619, 13.344], [-9.928, 3.916, 13.344], [-5.8, 2.894, 13.344], [-10.715, 1.192, 13.344], [-6.586, 0.17, 13.344], [-2.458, -0.851, 13.344], [-0.885, 4.597, 13.344], [-7.372, -2.554, 13.344], [-1.671, 1.873, 13.344], [-6.979, -1.192, 11.248], [-1.278, 3.235, 11.248], [-7.766, -3.916, 11.248], [-2.064, 0.511, 11.248], [-10.322, 2.554, 11.248], [-6.193, 1.532, 11.248], [-4.62, 6.981, 11.248], [-11.108, -0.17, 11.248], [-5.406, 4.256, 11.248], [-7.078, 6.129, 11.252], [-10.223, -4.767, 11.252], [-7.864, 3.405, 11.252], [-2.163, 7.832, 11.252], [-8.65, 0.681, 11.252], [-4.522, -0.34, 11.252], [-2.949, 5.108, 11.252], [-9.437, -2.043, 11.252], [-3.735, 2.384, 11.252], [-9.044, -0.681, 9.175], [-3.342, 3.746, 9.175], [-9.83, -3.405, 9.175], [-4.129, 1.022, 9.175], [0.0, 0.0, 9.175], [-8.257, 2.043, 9.175], [-4.915, -1.703, 9.175], [-2.556, 6.47, 9.175], [-7.471, 4.767, 9.175], [-7.372, -2.554, 9.161], [-1.671, 1.873, 9.161], [-9.928, 3.916, 9.161], [-2.458, -0.851, 9.161], [-10.715, 1.192, 9.161], [-6.586, 0.17, 9.161], [-5.013, 5.619, 9.161], [-0.885, 4.597, 9.161], [-5.8, 2.894, 9.161], [-11.108, -0.17, 7.0], [-5.406, 4.256, 7.0], [-1.278, 3.235, 7.0], [-6.193, 1.532, 7.0], [-2.064, 0.511, 7.0], [-10.322, 2.554, 7.0], [-6.979, -1.192, 7.0], [-4.62, 6.981, 7.0], [-7.766, -3.916, 7.0], [-9.437, -2.043, 7.116], [-3.735, 2.384, 7.116], [-10.223, -4.767, 7.116], [-4.522, -0.34, 7.116], [-2.163, 7.832, 7.116], [-8.65, 0.681, 7.116], [-7.078, 6.129, 7.116], [-2.949, 5.108, 7.116], [-7.864, 3.405, 7.116]]}, "structure_after_dft": {"cell_A": [[-1.769, 9.194, 0.0], [-10.616, -6.129, 0.0], [0.0, 0.0, 30.924]], "symbols": ["Mo", "Te", "Te", "Mo", "Te", "Te", "Mo", "Te", "Te", "Mo", "Te", "Te", "Mo", "Te", "Te", "Mo", "Te", "Te", "Mo", "Te", "Te", "Mo", "Te", "Te", "Mo", "Te", "Te", "Mo", "Te", "Te", "Zn", "Zn", "Zn", "Zn", "Zn", "Zn", "Zn", "Zn", "Zn", "Cu", "Cu", "Cu", "Cu", "Cu", "Cu", "Cu", "Cu", "Cu", "Zn", "Zn", "Zn", "Zn", "Zn", "Zn", "Zn", "Zn", "Zn", "Cu", "Cu", "Cu", "Cu", "Cu", "Cu", "Cu", "Cu", "Cu", "Zn", "Zn", "Zn", "Zn", "Zn", "Zn", "Zn", "Zn", "Zn", "Cu", "Cu", "Cu", "Cu", "Cu", "Cu", "Cu", "Cu", "Cu", "Zn", "Zn", "Zn", "Zn", "Zn", "Zn", "Zn", "Zn", "Zn", "Cu", "Cu", "Cu", "Cu", "Cu", "Cu", "Cu", "Cu", "Cu", "Zn", "Zn", "Zn", "Zn", "Zn", "Zn", "Zn", "Zn", "Zn", "Cu", "Cu", "Cu", "Cu", "Cu", "Cu", "Cu", "Cu", "Cu", "Zn", "Zn", "Zn", "Zn", "Zn", "Zn", "Zn", "Zn", "Zn", "Cu", "Cu", "Cu", "Cu", "Cu", "Cu", "Cu", "Cu", "Cu"], "positions_A": [[-10.719, 4.631, 22.004], [-10.736, 6.679, 23.791], [-10.712, 6.672, 20.191], [-12.488, 7.712, 21.976], [-12.475, 9.742, 23.781], [-12.475, 9.773, 20.187], [-7.195, 4.621, 21.974], [-7.178, 6.664, 23.783], [-7.179, 6.693, 20.212], [-8.955, 7.699, 22.008], [-8.958, 9.734, 23.807], [-8.918, 9.717, 20.193], [-10.703, 10.769, 21.986], [-10.718, 12.805, 23.788], [-10.755, 12.811, 20.175], [-5.393, 7.692, 22.006], [-5.404, 9.739, 23.803], [-5.412, 9.744, 20.237], [-7.191, 10.746, 22.016], [-7.187, 12.81, 23.775], [-7.204, 12.761, 20.181], [-1.88, 7.674, 22.004], [-1.881, 9.733, 23.791], [-1.882, 9.722, 20.243], [-3.648, 10.779, 21.998], [-3.644, 12.826, 23.774], [-3.636, 12.814, 20.156], [-5.418, 13.822, 21.969], [-5.413, 15.843, 23.794], [-5.417, 15.867, 20.163], [-2.453, 6.437, 17.468], [-7.367, 4.759, 17.415], [-3.267, 3.712, 17.442], [-8.149, 2.017, 17.43], [-4.059, 0.999, 17.496], [0.129, -0.029, 17.501], [-8.965, -0.721, 17.441], [-4.844, -1.709, 17.482], [-9.733, -3.448, 17.462], [-0.82, 4.539, 17.465], [-5.692, 2.918, 17.56], [-1.559, 1.841, 17.426], [-6.529, 0.149, 17.559], [-2.348, -0.872, 17.451], [-10.621, 1.129, 17.564], [-7.294, -2.596, 17.46], [-4.918, 5.62, 17.459], [-9.777, 3.882, 17.532], [-4.62, 6.981, 15.435], [-7.766, -3.916, 15.435], [-5.406, 4.256, 15.435], [-10.322, 2.554, 15.435], [-6.193, 1.532, 15.435], [-2.064, 0.511, 15.435], [-11.108, -0.17, 15.435], [-6.979, -1.192, 15.435], [-1.278, 3.235, 15.435], [-2.949, 5.108, 15.403], [-7.864, 3.405, 15.403], [-3.735, 2.384, 15.403], [-8.65, 0.681, 15.403], [-4.522, -0.34, 15.403], [-2.163, 7.832, 15.403], [-9.437, -2.043, 15.403], [-7.078, 6.129, 15.403], [-10.223, -4.767, 15.403], [-4.915, -1.703, 13.358], [-9.83, -3.405, 13.358], [-7.471, 4.767, 13.358], [0.0, 0.0, 13.358], [-8.257, 2.043, 13.358], [-4.129, 1.022, 13.358], [-2.556, 6.47, 13.358], [-9.044, -0.681, 13.358], [-3.342, 3.746, 13.358], [-5.013, 5.619, 13.361], [-9.928, 3.916, 13.361], [-5.8, 2.894, 13.361], [-10.715, 1.192, 13.361], [-6.586, 0.17, 13.361], [-2.458, -0.851, 13.361], [-0.885, 4.597, 13.361], [-7.372, -2.554, 13.361], [-1.671, 1.873, 13.361], [-6.979, -1.192, 11.274], [-1.278, 3.235, 11.274], [-7.766, -3.916, 11.274], [-2.064, 0.511, 11.274], [-10.322, 2.554, 11.274], [-6.193, 1.532, 11.274], [-4.62, 6.981, 11.274], [-11.108, -0.17, 11.274], [-5.406, 4.256, 11.274], [-7.078, 6.129, 11.316], [-10.223, -4.767, 11.316], [-7.864, 3.405, 11.316], [-2.163, 7.832, 11.316], [-8.65, 0.681, 11.316], [-4.522, -0.34, 11.316], [-2.949, 5.108, 11.316], [-9.437, -2.043, 11.316], [-3.735, 2.384, 11.316], [-9.044, -0.681, 9.259], [-3.342, 3.746, 9.259], [-9.83, -3.405, 9.259], [-4.129, 1.022, 9.259], [0.0, 0.0, 9.259], [-8.257, 2.043, 9.259], [-4.915, -1.703, 9.259], [-2.556, 6.47, 9.259], [-7.471, 4.767, 9.259], [-7.372, -2.554, 9.189], [-1.671, 1.873, 9.189], [-9.928, 3.916, 9.189], [-2.458, -0.851, 9.189], [-10.715, 1.192, 9.189], [-6.586, 0.17, 9.189], [-5.013, 5.619, 9.189], [-0.885, 4.597, 9.189], [-5.8, 2.894, 9.189], [-11.108, -0.17, 7.056], [-5.406, 4.256, 7.056], [-1.278, 3.235, 7.056], [-6.193, 1.532, 7.056], [-2.064, 0.511, 7.056], [-10.322, 2.554, 7.056], [-6.979, -1.192, 7.056], [-4.62, 6.981, 7.056], [-7.766, -3.916, 7.056], [-9.437, -2.043, 7.228], [-3.735, 2.384, 7.228], [-10.223, -4.767, 7.228], [-4.522, -0.34, 7.228], [-2.163, 7.832, 7.228], [-8.65, 0.681, 7.228], [-7.078, 6.129, 7.228], [-2.949, 5.108, 7.228], [-7.864, 3.405, 7.228]]}}], "notes_on_the_results": {"notes": ["some of the sheet's atoms lie about a bond's length from the contact's, so mixed states may lie in its gap"]}, "run_times": ["starting structure from the learned potential PET-MAD, 2 runs (120 to 138 atoms): 45 to 50 s each on 16 vCPUs (Intel Xeon).", "r²SCAN+rVV10 relaxation in our DFT code, 2 runs (120 to 138 atoms): 1,049 to 2,025 s each on 60 vCPUs (AMD EPYC, Intel Xeon).", "r²SCAN+rVV10 single point in our DFT code, 2 runs (120 to 138 atoms): 315 to 364 s each on 60 vCPUs (AMD EPYC).", "r²SCAN+rVV10 single points on the whole and its two parts in our DFT code, 2 runs (120 to 138 atoms): 368 to 371 s each on 60 vCPUs (AMD EPYC)."]}